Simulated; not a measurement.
{"formula": "Na3Fe5O9", "space_group": "C2/c", "property": "magnetic ground state among collinear orders", "method": {"name": "r²SCAN+U (U = 2.5 eV on Fe)", "program": "dft", "known_error": "On oxides and halides with a U in our tests, it told rightly whether a magnet has a net moment or is an antiferromagnet in 158 of 184, missed measured ordered moments by 0.3 μB on average, and gave an order to 10 of 11 that really have none. Its competing phases and elements may have used any of our builds. Put on one zero, their energies agreed within 0.13 meV per atom in nine of ten, but about one magnetic run in fifty ended in another state."}, "notes": ["The moments are spins alone, and a site's is that within a sphere whose radius is about 0.4 of its atom's shortest bond.", "A label such as Fe1 counts that element's sites, in the structure's order.", "In our tests on oxides, the gap in r²SCAN with a U missed measured ones by 0.5 eV on average, and was about as often too wide as too narrow."], "caution": "Some of these results are doubtful; see the notes after them.", "structure": {"cell": {"a": 13.425, "b": 12.045, "c": 5.313, "beta": 89.34}, "sites": [["Na", "4e", 0, 0.0941, 0.25], ["Na", "8f", 0.2371, 0.4216, 0.7331], ["Fe", "4e", 0, 0.5654, 0.25], ["Fe", "8f", 0.1162, 0.1784, 0.7175], ["Fe", "8f", 0.1401, 0.3391, 0.2176], ["O", "4e", 0, 0.9061, 0.25], ["O", "8f", 0.0828, 0.4483, 0.4292], ["O", "8f", 0.094, 0.3163, 0.8848], ["O", "8f", 0.1354, 0.2016, 0.3737], ["O", "8f", 0.2298, 0.1078, 0.8307]], "relaxed_in": "r²SCAN+U (U = 2.5 eV on Fe)", "starting_structure": "a measured one from the Crystallography Open Database"}, "values": {"magnetic_order": "antiferromagnetic", "kind_of_order_is_decided_in_this_method": true, "net_moment_μB_per_formula_unit": 0.0, "site_moments_μB": {"Fe1": [3.98, -3.98], "Fe2": [3.69, -3.69], "Fe3": [3.7, -3.7], "O2": [0.12, -0.12], "O3": [0.07, -0.07]}, "list_of_orders": [{"order": "spins opposed in none of the Fe1–Fe1 pairs at 3.09 Å, none of the Fe2–Fe2 pairs at 3.14 Å, all of the Fe2–Fe3 pairs at 3.30 Å and all of the Fe1–Fe3 pairs at 3.58 Å", "energy_meV_per_magnetic_atom": -233}, {"order": "the ground state's order (spins opposed in all of the Fe1–Fe1 pairs at 3.09 Å, all of the Fe2–Fe2 pairs at 3.14 Å, all of the Fe2–Fe3 pairs at 3.30 Å and half of the Fe1–Fe3 pairs at 3.58 Å)", "energy_meV_per_magnetic_atom": -232}, {"order": "spins opposed in none of the Fe1–Fe1 pairs at 3.09 Å, all of the Fe2–Fe2 pairs at 3.14 Å, all of the Fe2–Fe3 pairs at 3.30 Å and half of the Fe1–Fe3 pairs at 3.58 Å", "energy_meV_per_magnetic_atom": -231}, {"order": "parallel spins", "energy_meV_per_magnetic_atom": 0}]}, "ground_state": {"method": "r²SCAN+U", "program": "dft", "energy_above_hull_meV_per_atom": 10}, "notes_on_the_results": {"notes": ["By their coarse meshes of k-points, the list's energies can be several meV off.", "Spins are opposed in all of the Fe1–Fe1 pairs at 3.09 Å and in all of the Fe2–Fe2 pairs at 3.14 Å.", "This is the lowest state found from 86 collinear starts. The list's distances and energies, per Fe, are from rougher runs with fewer k-points, on the structure relaxed from parallel spins. With the two compared states relaxed and with the full k-points, this state lies 247 meV per Fe below parallel spins. The order that is lowest in the list ends 0.9 meV per Fe above this one. The list leaves out further states, from −213 up.", "By our own fit to the orders' energies, the couplings compete. So a non-collinear order, which this search leaves out, may be lower.", "In its magnetic order, a distortion shifts atoms by up to 0.04 Å, which is averaged out in the structure that is given. Before that averaging, Fe1 has 6 O at 1.98 to 2.08 Å."]}}